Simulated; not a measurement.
{"formula": "Ba3SrPt8", "space_group": "R3m", "property": "plasma frequency and Fermi velocity", "method": {"name": "r²SCAN", "program": "The DFT code and BoltzTraP2 26.3.1", "known_error": "In our tests on 28 metals, its plasma frequencies missed the measured ones by 13% in the median and were mostly too high, most of all in the magnets Fe and FeSn, at 1.7 and 2.6 times the measured."}, "notes": ["BoltzTraP2 interpolated the bands from 98 irreducible k-points. The sums over the Fermi surface are at 300 K, without spin–orbit coupling. The plasma frequency is Drude's, unscreened. All electrons are taken to have one mean free path λ, which isn't calculated. Correlations that make electrons heavier are left out."], "structure": {"cell": {"a": 5.621, "c": 27.524}, "sites": [["Ba", "3a", 0, 0, 0], ["Ba", "3a", 0, 0, 0.1251], ["Ba", "3a", 0, 0, 0.5], ["Sr", "3a", 0, 0, 0.6249], ["Pt", "3a", 0, 0, 0.3122], ["Pt", "3a", 0, 0, 0.8127], ["Pt", "9b", 0.1661, 0.8339, 0.8972], ["Pt", "9b", 0.1676, 0.8324, 0.3944]], "relaxed_in": "r²SCAN", "starting_structure": "a calculated one from the Alexandria database"}, "values": {"plasma_frequency_eV": 3.46, "rms_fermi_velocity_1e5_m_per_s": 4.2, "resistivity_times_mean_free_path_1e-16_ohm_m2": 18.7, "lowest_plasma_frequency_eV": 3.39, "highest_plasma_frequency_eV": 3.58, "resistivity_times_mean_free_path_along_best_axis_1e-16_ohm_m2": 16.9, "resistivity_times_mean_free_path_along_worst_axis_1e-16_ohm_m2": 19.7}, "ground_state": {"method": "r²SCAN", "program": "dft", "energy_above_hull_meV_per_atom": 6, "magnetic_order": "none"}, "notes_on_the_results": {"notes": ["The plasma frequency is 3.39 eV in the ab plane and 3.58 along c, with a root mean square of 3.46. On their own k-mesh, these sums have 0.54 states per eV and atom at the Fermi level.", "The resistivity times λ is 19.7 × 10⁻¹⁶ Ω m² in the ab plane and 16.9 along c, with a harmonic mean of 18.7."]}, "run_times": {"this_property": ["r²SCAN single point with band energies (12 atoms, 196 k-points, bands at 42 k-points): 36 s on 4 vCPUs (AMD EPYC).", "r²SCAN single point with band energies, 2 runs (12 atoms, 196 k-points): 19 s (bands at 98 k-points) and 50 s (bands at 320 k-points) on 16 vCPUs (AMD EPYC).", "BoltzTraP2, band interpolation and Boltzmann transport, 2 runs (12 atoms, 7 bands): 5 s (42 irreducible k-points) and 5 s (98 irreducible k-points) on 4 vCPUs (AMD EPYC).", "Together these used 21 vCPU-minutes."]}}